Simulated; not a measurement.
{"formula": "Ag2Zn(SCN)4", "space_group": "C2/c", "property": "band gap", "method": {"name": "HSE06, without phonons or spin–orbit coupling, but for the values that name the coupling", "program": "dft"}, "notes": ["HSE06's band edges were sought on its k-mesh, at points where the ground state's bands lie at or near their edges, and where its own levels pointed to a narrower gap. So a place that symmetry doesn't fix is usually taken from those bands, and is only rough.", "Coordinates of k are in the reciprocal axes of the conventional cell."], "values": {"band_gap_eV": 4.26, "gap_type": "indirect", "valence_top_at": "zone-boundary point k = (0.5, 0.5, 0)", "conduction_bottom_at": "zone-boundary point k = (1, 0, 0)", "least_direct_gap_eV": 4.32, "least_direct_gap_at": "near k = (0.56, 0, −0.02)", "band_gap_with_spin_orbit_eV": 4.25}, "structure": {"cell": {"a": 19.701, "b": 7.784, "c": 7.963, "beta": 96.39}, "sites": [["Ag", "8f", 0.2038, 0.0964, 0.2623], ["Zn", "4e", 0, 0.6658, 0.25], ["C", "8f", 0.082, 0.0637, 0.9613], ["C", "8f", 0.1272, 0.4673, 0.1627], ["N", "8f", 0.0447, 0.8245, 0.4173], ["N", "8f", 0.0743, 0.477, 0.6869], ["S", "8f", 0.134, 0.0926, 0.5256], ["S", "8f", 0.201, 0.391, 0.1201]], "relaxed_in": "r²SCAN", "starting_structure": "a measured one from the Crystallography Open Database"}, "ground_state": {"method": "r²SCAN", "program": "dft", "energy_above_hull_meV_per_atom": 253, "band_gap_eV": 3.45, "magnetic_order": "none"}, "notes_on_the_results": {"notes": ["The gap with spin–orbit coupling is HSE06's, less the 0.01 eV that the coupling takes from the gap in r²SCAN on this structure."], "on_the_method": {"known_error": "In our tests on crystals other than halides to which it gave 4 to 6 eV, HSE06 missed 14 measured band gaps by 0.4 eV on average, nearly always too narrow, and 28 edges of absorption by as much, either way."}}, "run_times": {"this_property": ["HSE06 single point with band energies (30 atoms, 15 k-points, bands at 6 k-points): 35 s on 16 vCPUs (AMD EPYC).", "r²SCAN+SOC single point with band energies (30 atoms, 15 k-points, with a search for the band edges over many further k-points): 38 s on 16 vCPUs (AMD EPYC).", "Together these used 19 vCPU-minutes.", "Of these, the runs added for a study of the band edges with spin–orbit coupling (methods run: r²SCAN+SOC) used 10 vCPU-minutes.", "A calculation may also rest on runs that weren't added for it."]}}